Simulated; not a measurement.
{"material": "amorphous In₀.₇Ti₀.₃O₁N₀.₄₃ on 4H-SiC", "family": "amorphous insulators on GaN and silicon carbide", "design": {"channel": "4H-SiC", "host": "In", "guest": "Ti", "share": 0.3, "nitrogen": 0.3}, "what": "one periodic stack of amorphous In₀.₇Ti₀.₃O₁N₀.₄₃ and 4H-SiC(0001), with two interfaces", "formula": "In33Ti14C120H24N23O55Si120", "method": "Quenched from the melt with the learned potential PET-MAD, and partly relaxed in r²SCAN with the channel's inner planes held. The barriers use this stack's line-up, HSE06 edges for the channel, and dielectric-dependent PBE0 edges for the vibrating glass. The channel is two mirrored halves, whose backs are capped with hydrogen and face each other across a gap.", "check_against_measurements": {"summary": "Barriers for holes were compared with 18 photoemission values from three groups, mostly of simple oxides on GaN. A change of insulator within one group's values was 0.63 eV off, against 1.03 eV for predicting no change, but among the metal oxides alone it was hardly better than predicting no change. Barriers for electrons failed the same check (1.6 eV off, no better than no change), and oxynitrides, the interface's own dipole and the other properties are unchecked.", "properties": {"barrier for holes": {"bar": "missed, with an error in a change of 0.63 eV, where 0.5 was allowed and predicting no change gives 1.03", "least_change_taken_as_resolved": "0.65 eV"}}, "failed": {"barrier for electrons": "an error in a change of 1.63 eV, against a bar of 0.50 and 1.60 for predicting no change"}}, "caveats": ["By our own rule, a cell is partly crystallised if its cations' strongest Bragg peak is over half a perfect crystal's. Glassy ones have 0.15 to 0.4 of it, and some lie between.", "The hybrid's gaps of these glasses can miss those of real films by about 2 eV either way. Silica's is 9.9 eV against a measured 8.9 (Afanas'ev and Stesmans, 2000), and MgO's barriers on GaN are 2.3 eV for holes and 0.1 for electrons, against a measured 1.2 and 2.8 (Supardan and colleagues, 2019)."], "caution": "Some of these results are doubtful; see the notes after them.", "quench_ps": 13.8, "partly_crystallised": false, "strongest_bragg_peak_of_the_cations": 0.261, "barriers_ev": {"electrons": -1.838, "holes": 1.147}, "r2scan_gap_at_one_k_point_ev": 0.025, "largest_force_left_ev_angstrom": 0.607, "structure_from_learned_potential": {"lattice_angstrom": [[9.228, 5.328, 0.0], [-9.228, 5.328, 0.0], [0.0, 0.0, 46.86]], "sites_fractional": [["Si", 0.9972, 0.505, 0.585], ["Si", 0.1633, 0.8381, 0.5833], ["Si", 0.998, 0.003, 0.5839], ["Si", 0.1665, 0.3404, 0.587], ["Si", 0.3294, 0.6726, 0.5852], ["Si", 0.3363, 0.1718, 0.5854], ["Si", 0.4989, 0.5024, 0.5855], ["Si", 0.6615, 0.8325, 0.5827], ["Si", 0.502, 0.005, 0.5854], ["Si", 0.6675, 0.3411, 0.5866], ["Si", 0.8343, 0.6712, 0.5845], ["Si", 0.8333, 0.1702, 0.5847], ["C", 0.1631, 0.6706, 0.5707], ["C", 0.3345, 0.004, 0.5714], ["C", 0.1669, 0.1713, 0.5722], ["C", 0.333, 0.5048, 0.572], ["C", 0.4972, 0.8376, 0.5705], ["C", 0.5007, 0.3373, 0.5715], ["C", 0.6657, 0.6666, 0.5709], ["C", 0.8319, 0.003, 0.5708], ["C", 0.6673, 0.1723, 0.5721], ["C", 0.8318, 0.5038, 0.5709], ["C", 0.9981, 0.8379, 0.5702], ["C", 0.9999, 0.3375, 0.5719], ["Si", 0.1659, 0.667, 0.5311], ["Si", 0.3339, 0.0007, 0.5313], ["Si", 0.167, 0.1679, 0.5317], ["Si", 0.3332, 0.5006, 0.5318], ["Si", 0.499, 0.834, 0.531], ["Si", 0.5003, 0.3341, 0.5315], ["Si", 0.6662, 0.6658, 0.5311], ["Si", 0.8332, 0.0008, 0.5309], ["Si", 0.6667, 0.1678, 0.5317], ["Si", 0.8328, 0.5003, 0.5313], ["Si", 0.9995, 0.8338, 0.5307], ["Si", 0.0003, 0.3342, 0.5316], ["C", 0.1667, 0.5, 0.5178], ["C", 0.3333, 0.8333, 0.5178], ["C", 0.1667, 1.0, 0.5178], ["C", 0.3333, 0.3333, 0.5178], ["C", 0.5, 0.6667, 0.5178], ["C", 0.5, 0.1667, 0.5178], ["C", 0.6667, 0.5, 0.5178], ["C", 0.8333, 0.8333, 0.5178], ["C", 0.6667, 1.0, 0.5178], ["C", 0.8333, 0.3333, 0.5178], ["C", 0.0, 0.6667, 0.5178], ["C", 0.0, 0.1667, 0.5178], ["Si", 0.1667, 0.5, 0.4773], ["Si", 0.3333, 0.8333, 0.4773], ["Si", 0.1667, 1.0, 0.4773], ["Si", 0.3333, 0.3333, 0.4773], ["Si", 0.5, 0.6667, 0.4773], ["Si", 0.5, 0.1667, 0.4773], ["Si", 0.6667, 0.5, 0.4773], ["Si", 0.8333, 0.8333, 0.4773], ["Si", 0.6667, 1.0, 0.4773], ["Si", 0.8333, 0.3333, 0.4773], ["Si", 0.0, 0.6667, 0.4773], ["Si", 0.0, 0.1667, 0.4773], ["C", 0.1667, 0.6667, 0.4639], ["C", 0.3333, 0.0, 0.4639], ["C", 0.1667, 0.1667, 0.4639], ["C", 0.3333, 0.5, 0.4639], ["C", 0.5, 0.8333, 0.4639], ["C", 0.5, 0.3333, 0.4639], ["C", 0.6667, 0.6667, 0.4639], ["C", 0.8333, 0.0, 0.4639], ["C", 0.6667, 0.1667, 0.4639], ["C", 0.8333, 0.5, 0.4639], ["C", 0.0, 0.8333, 0.4639], ["C", 0.0, 0.3333, 0.4639], ["Si", 0.1667, 0.6667, 0.4236], ["Si", 0.3333, 0.0, 0.4236], ["Si", 0.1667, 0.1667, 0.4236], ["Si", 0.3333, 0.5, 0.4236], ["Si", 0.5, 0.8333, 0.4236], ["Si", 0.5, 0.3333, 0.4236], ["Si", 0.6667, 0.6667, 0.4236], ["Si", 0.8333, 0.0, 0.4236], ["Si", 0.6667, 0.1667, 0.4236], ["Si", 0.8333, 0.5, 0.4236], ["Si", 0.0, 0.8333, 0.4236], ["Si", 0.0, 0.3333, 0.4236], ["C", 1.0, 0.5, 0.4103], ["C", 0.1667, 0.8333, 0.4103], ["C", 0.0, 0.0, 0.4103], ["C", 0.1667, 0.3333, 0.4103], ["C", 0.3333, 0.6667, 0.4103], ["C", 0.3333, 0.1667, 0.4103], ["C", 0.5, 0.5, 0.4103], ["C", 0.6667, 0.8333, 0.4103], ["C", 0.5, 1.0, 0.4103], ["C", 0.6667, 0.3333, 0.4103], ["C", 0.8333, 0.6667, 0.4103], ["C", 0.8333, 0.1667, 0.4103], ["Si", 1.0, 0.5, 0.3699], ["Si", 0.1667, 0.8333, 0.3699], ["Si", 0.0, 0.0, 0.3699], ["Si", 0.1667, 0.3333, 0.3699], ["Si", 0.3333, 0.6667, 0.3699], ["Si", 0.3333, 0.1667, 0.3699], ["Si", 0.5, 0.5, 0.3699], ["Si", 0.6667, 0.8333, 0.3699], ["Si", 0.5, 1.0, 0.3699], ["Si", 0.6667, 0.3333, 0.3699], ["Si", 0.8333, 0.6667, 0.3699], ["Si", 0.8333, 0.1667, 0.3699], ["C", 0.1667, 0.6667, 0.3564], ["C", 0.3333, 0.0, 0.3564], ["C", 0.1667, 0.1667, 0.3564], ["C", 0.3333, 0.5, 0.3564], ["C", 0.5, 0.8333, 0.3564], ["C", 0.5, 0.3333, 0.3564], ["C", 0.6667, 0.6667, 0.3564], ["C", 0.8333, 0.0, 0.3564], ["C", 0.6667, 0.1667, 0.3564], ["C", 0.8333, 0.5, 0.3564], ["C", 0.0, 0.8333, 0.3564], ["C", 0.0, 0.3333, 0.3564], ["H", 0.1667, 0.6667, 0.3336], ["H", 0.3333, 0.0, 0.3336], ["H", 0.1667, 0.1667, 0.3336], ["H", 0.3333, 0.5, 0.3336], ["H", 0.5, 0.8333, 0.3336], ["H", 0.5, 0.3333, 0.3336], ["H", 0.6667, 0.6667, 0.3336], ["H", 0.8333, 0.0, 0.3336], ["H", 0.6667, 0.1667, 0.3336], ["H", 0.8333, 0.5, 0.3336], ["H", 0.0, 0.8333, 0.3336], ["H", 0.0, 0.3333, 0.3336], ["Si", 0.0032, 0.5017, 0.9988], ["Si", 0.1663, 0.8344, 0.0004], ["Si", 0.0009, 0.0066, 0.9972], ["Si", 0.1663, 0.3372, 0.9981], ["Si", 0.3368, 0.6685, 0.9996], ["Si", 0.3328, 0.1645, 0.9988], ["Si", 0.5006, 0.5004, 0.0013], ["Si", 0.6671, 0.8347, 0.9997], ["Si", 0.497, 0.9969, 0.9983], ["Si", 0.6636, 0.3306, 0.0009], ["Si", 0.8347, 0.6654, 0.9984], ["Si", 0.8318, 0.1704, 0.9978], ["C", 0.1688, 0.6675, 0.0131], ["C", 0.3327, 0.0001, 0.0134], ["C", 0.168, 0.1708, 0.0122], ["C", 0.3335, 0.5008, 0.0132], ["C", 0.5005, 0.8328, 0.0134], ["C", 0.498, 0.3332, 0.0137], ["C", 0.6679, 0.6672, 0.0132], ["C", 0.833, 0.0025, 0.0122], ["C", 0.6641, 0.1645, 0.0131], ["C", 0.8346, 0.499, 0.0127], ["C", 0.9987, 0.8359, 0.0124], ["C", 0.001, 0.3352, 0.0127], ["Si", 0.1671, 0.6667, 0.0534], ["Si", 0.3334, 0.0003, 0.0533], ["Si", 0.1666, 0.1673, 0.0527], ["Si", 0.333, 0.4998, 0.0535], ["Si", 0.5001, 0.8334, 0.0534], ["Si", 0.4992, 0.333, 0.0537], ["Si", 0.6673, 0.6671, 0.0535], ["Si", 0.8335, 0.0007, 0.0528], ["Si", 0.6663, 0.1658, 0.0532], ["Si", 0.8341, 0.4999, 0.0532], ["Si", 0.9995, 0.8343, 0.0529], ["Si", 0.0001, 0.3334, 0.053], ["C", 0.1667, 0.5, 0.067], ["C", 0.3333, 0.8333, 0.067], ["C", 0.1667, 1.0, 0.067], ["C", 0.3333, 0.3333, 0.067], ["C", 0.5, 0.6667, 0.067], ["C", 0.5, 0.1667, 0.067], ["C", 0.6667, 0.5, 0.067], ["C", 0.8333, 0.8333, 0.067], ["C", 0.6667, 1.0, 0.067], ["C", 0.8333, 0.3333, 0.067], ["C", 0.0, 0.6667, 0.067], ["C", 0.0, 0.1667, 0.067], ["Si", 0.1667, 0.5, 0.1075], ["Si", 0.3333, 0.8333, 0.1075], ["Si", 0.1667, 1.0, 0.1075], ["Si", 0.3333, 0.3333, 0.1075], ["Si", 0.5, 0.6667, 0.1075], ["Si", 0.5, 0.1667, 0.1075], ["Si", 0.6667, 0.5, 0.1075], ["Si", 0.8333, 0.8333, 0.1075], ["Si", 0.6667, 1.0, 0.1075], ["Si", 0.8333, 0.3333, 0.1075], ["Si", 0.0, 0.6667, 0.1075], ["Si", 0.0, 0.1667, 0.1075], ["C", 0.1667, 0.6667, 0.1209], ["C", 0.3333, 0.0, 0.1209], ["C", 0.1667, 0.1667, 0.1209], ["C", 0.3333, 0.5, 0.1209], ["C", 0.5, 0.8333, 0.1209], ["C", 0.5, 0.3333, 0.1209], ["C", 0.6667, 0.6667, 0.1209], ["C", 0.8333, 0.0, 0.1209], ["C", 0.6667, 0.1667, 0.1209], ["C", 0.8333, 0.5, 0.1209], ["C", 0.0, 0.8333, 0.1209], ["C", 0.0, 0.3333, 0.1209], ["Si", 0.1667, 0.6667, 0.1612], ["Si", 0.3333, 0.0, 0.1612], ["Si", 0.1667, 0.1667, 0.1612], ["Si", 0.3333, 0.5, 0.1612], ["Si", 0.5, 0.8333, 0.1612], ["Si", 0.5, 0.3333, 0.1612], ["Si", 0.6667, 0.6667, 0.1612], ["Si", 0.8333, 0.0, 0.1612], ["Si", 0.6667, 0.1667, 0.1612], ["Si", 0.8333, 0.5, 0.1612], ["Si", 0.0, 0.8333, 0.1612], ["Si", 0.0, 0.3333, 0.1612], ["C", 1.0, 0.5, 0.1745], ["C", 0.1667, 0.8333, 0.1745], ["C", 0.0, 0.0, 0.1745], ["C", 0.1667, 0.3333, 0.1745], ["C", 0.3333, 0.6667, 0.1745], ["C", 0.3333, 0.1667, 0.1745], ["C", 0.5, 0.5, 0.1745], ["C", 0.6667, 0.8333, 0.1745], ["C", 0.5, 1.0, 0.1745], ["C", 0.6667, 0.3333, 0.1745], ["C", 0.8333, 0.6667, 0.1745], ["C", 0.8333, 0.1667, 0.1745], ["Si", 1.0, 0.5, 0.2149], ["Si", 0.1667, 0.8333, 0.2149], ["Si", 0.0, 0.0, 0.2149], ["Si", 0.1667, 0.3333, 0.2149], ["Si", 0.3333, 0.6667, 0.2149], ["Si", 0.3333, 0.1667, 0.2149], ["Si", 0.5, 0.5, 0.2149], ["Si", 0.6667, 0.8333, 0.2149], ["Si", 0.5, 1.0, 0.2149], ["Si", 0.6667, 0.3333, 0.2149], ["Si", 0.8333, 0.6667, 0.2149], ["Si", 0.8333, 0.1667, 0.2149], ["C", 0.1667, 0.6667, 0.2284], ["C", 0.3333, 0.0, 0.2284], ["C", 0.1667, 0.1667, 0.2284], ["C", 0.3333, 0.5, 0.2284], ["C", 0.5, 0.8333, 0.2284], ["C", 0.5, 0.3333, 0.2284], ["C", 0.6667, 0.6667, 0.2284], ["C", 0.8333, 0.0, 0.2284], ["C", 0.6667, 0.1667, 0.2284], ["C", 0.8333, 0.5, 0.2284], ["C", 0.0, 0.8333, 0.2284], ["C", 0.0, 0.3333, 0.2284], ["H", 0.1667, 0.6667, 0.2512], ["H", 0.3333, 0.0, 0.2512], ["H", 0.1667, 0.1667, 0.2512], ["H", 0.3333, 0.5, 0.2512], ["H", 0.5, 0.8333, 0.2512], ["H", 0.5, 0.3333, 0.2512], ["H", 0.6667, 0.6667, 0.2512], ["H", 0.8333, 0.0, 0.2512], ["H", 0.6667, 0.1667, 0.2512], ["H", 0.8333, 0.5, 0.2512], ["H", 0.0, 0.8333, 0.2512], ["H", 0.0, 0.3333, 0.2512], ["O", 0.1559, 0.8502, 0.6178], ["In", 0.3791, 0.5655, 0.6459], ["Ti", 0.1708, 0.5227, 0.9402], ["N", 0.8573, 0.3858, 0.6713], ["O", 0.0323, 0.5169, 0.9636], ["Ti", 0.6489, 0.4059, 0.8245], ["In", 0.1737, 0.1713, 0.6444], ["O", 0.3648, 0.5442, 0.9171], ["N", 0.2334, 0.6999, 0.9115], ["N", 0.0106, 0.0216, 0.961], ["In", 0.1115, 0.0264, 0.8788], ["In", 0.3305, 0.0747, 0.6938], ["Ti", 0.9994, 0.8283, 0.6479], ["O", 0.4735, 0.3467, 0.9093], ["N", 0.9567, 0.6984, 0.7324], ["In", 0.5203, 0.3592, 0.6533], ["In", 0.6811, 0.1821, 0.6494], ["O", 0.6492, 0.8199, 0.6164], ["In", 0.6532, 0.1551, 0.9409], ["O", 0.7892, 0.8773, 0.7167], ["In", 0.3402, 0.746, 0.8122], ["N", 0.738, 0.9583, 0.8373], ["N", 0.1256, 0.8934, 0.8454], ["N", 0.3129, 0.6761, 0.6205], ["O", 0.6476, 0.3095, 0.858], ["O", 0.9819, 0.5025, 0.6194], ["O", 0.0321, 0.1923, 0.6782], ["O", 0.2028, 0.9775, 0.7817], ["N", 0.4505, 0.973, 0.8036], ["O", 0.0055, 0.6841, 0.6638], ["In", 0.961, 0.0697, 0.8154], ["O", 0.16, 0.829, 0.9658], ["O", 0.5482, 0.7437, 0.6698], ["O", 0.7334, 0.2973, 0.8075], ["N", 0.5588, 0.9973, 0.7296], ["O", 0.3552, 0.1562, 0.8644], ["O", 0.6512, 0.8136, 0.9644], ["In", 0.9888, 0.7712, 0.8129], ["O", 0.0647, 0.4053, 0.905], ["In", 0.9548, 0.4597, 0.816], ["In", 0.8677, 0.3604, 0.8821], ["N", 0.3308, 0.2849, 0.6795], ["N", 0.4914, 0.9832, 0.9626], ["O", 0.5009, 0.5039, 0.9649], ["In", 0.789, 0.9643, 0.6435], ["O", 0.5257, 0.678, 0.7206], ["Ti", 0.8926, 0.08, 0.7076], ["O", 0.6486, 0.6366, 0.9157], ["O", 0.8796, 0.9132, 0.8864], ["O", 0.1347, 0.894, 0.9091], ["In", 0.6647, 0.746, 0.8159], ["In", 0.9747, 0.1663, 0.9373], ["O", 0.3774, 0.1304, 0.736], ["In", 0.3878, 0.5918, 0.7551], ["Ti", 0.5308, 0.6623, 0.9423], ["In", 0.9302, 0.8685, 0.7488], ["O", 0.7168, 0.3403, 0.9114], ["O", 0.5419, 0.1946, 0.6786], ["In", 0.802, 0.5082, 0.7125], ["N", 0.1466, 0.2527, 0.7906], ["In", 0.6977, 0.4876, 0.9381], ["O", 0.8517, 0.8407, 0.6667], ["N", 0.0464, 0.1035, 0.7337], ["In", 0.2374, 0.1722, 0.7607], ["Ti", 0.8347, 0.5162, 0.6483], ["O", 0.9469, 0.556, 0.8586], ["In", 0.3859, 0.9633, 0.7602], ["In", 0.3213, 0.3991, 0.8186], ["Ti", 0.7416, 0.9526, 0.8795], ["Ti", 0.3538, 0.6736, 0.8869], ["In", 0.5126, 0.5224, 0.8818], ["N", 0.1695, 0.357, 0.9606], ["O", 0.4983, 0.499, 0.6205], ["O", 0.1062, 0.1732, 0.8492], ["Ti", 0.5106, 0.2192, 0.8876], ["N", 0.8359, 0.6568, 0.9624], ["O", 0.5513, 0.7976, 0.89], ["O", 0.1603, 0.985, 0.665], ["N", 0.8331, 0.189, 0.9622], ["Ti", 0.2104, 0.3254, 0.7003], ["O", 0.34, 0.1617, 0.964], ["In", 0.673, 0.2188, 0.7215], ["N", 0.3107, 0.4751, 0.8614], ["O", 0.0178, 0.4279, 0.7709], ["Ti", 0.9976, 0.2493, 0.7629], ["O", 0.8114, 0.5572, 0.8062], ["O", 0.8317, 0.1613, 0.6199], ["O", 0.1186, 0.6722, 0.8002], ["O", 0.2259, 0.4839, 0.6804], ["O", 0.2667, 0.3859, 0.738], ["O", 0.3006, 0.735, 0.8546], ["O", 0.8542, 0.6809, 0.619], ["O", 0.743, 0.0578, 0.6768], ["Ti", 0.1268, 0.3271, 0.8733], ["Ti", 0.6717, 0.7146, 0.6913], ["In", 0.3179, 0.8435, 0.6426], ["O", 0.4573, 0.3027, 0.8094], ["In", 0.9893, 0.8396, 0.9434], ["N", 0.694, 0.5511, 0.6767], ["O", 0.3457, 0.1813, 0.6199], ["O", 0.8853, 0.2241, 0.7269], ["O", 0.357, 0.8824, 0.6846], ["N", 0.6773, 0.3558, 0.623], ["In", 0.3059, 0.2979, 0.9394], ["In", 0.1196, 0.7397, 0.8763], ["In", 0.322, 0.9012, 0.9351], ["O", 0.9878, 0.3322, 0.8468], ["O", 0.8065, 0.1326, 0.8952], ["O", 0.6463, 0.3226, 0.9664], ["N", 0.1698, 0.3467, 0.6236], ["O", 0.4844, 0.06, 0.905], ["N", 0.8709, 0.86, 0.793], ["N", 0.4402, 0.622, 0.7988], ["In", 0.0856, 0.6378, 0.7543], ["O", 0.6183, 0.561, 0.8423], ["N", 0.3063, 0.7358, 0.7426], ["Ti", 0.4576, 0.8262, 0.7119], ["O", 0.5062, 0.012, 0.6206], ["In", 0.6713, 0.0842, 0.8135], ["In", 0.3194, 0.0534, 0.8236], ["In", 0.0342, 0.3844, 0.6519], ["O", 0.9906, 0.9966, 0.6194], ["O", 0.1431, 0.2064, 0.905], ["O", 0.8426, 0.1274, 0.7834], ["O", 0.3444, 0.6593, 0.9639]]}, "structure_after_r2scan": {"lattice_angstrom": [[9.228, 5.328, 0.0], [-9.228, 5.328, 0.0], [0.0, 0.0, 46.86]], "sites_fractional": [["Si", 0.9988, 0.5022, 0.5827], ["Si", 0.1627, 0.8361, 0.5835], ["Si", 0.9983, 0.9999, 0.5845], ["Si", 0.1652, 0.3342, 0.5871], ["Si", 0.327, 0.6687, 0.5859], ["Si", 0.3373, 0.1688, 0.5856], ["Si", 0.4986, 0.4993, 0.5855], ["Si", 0.6604, 0.8289, 0.584], ["Si", 0.5011, 0.0019, 0.5852], ["Si", 0.6678, 0.3395, 0.5857], ["Si", 0.8351, 0.6703, 0.5846], ["Si", 0.8333, 0.1665, 0.5841], ["C", 0.1642, 0.6694, 0.5707], ["C", 0.334, 0.001, 0.5717], ["C", 0.1672, 0.1674, 0.5726], ["C", 0.3322, 0.502, 0.5727], ["C", 0.4969, 0.8339, 0.5715], ["C", 0.5007, 0.3354, 0.5717], ["C", 0.6656, 0.665, 0.5716], ["C", 0.8309, 0.9984, 0.5715], ["C", 0.6669, 0.1701, 0.5722], ["C", 0.8325, 0.5029, 0.5709], ["C", 0.998, 0.8357, 0.5706], ["C", 0.9997, 0.3343, 0.5716], ["Si", 0.1667, 0.6674, 0.5308], ["Si", 0.3336, 0.0001, 0.5312], ["Si", 0.167, 0.167, 0.5317], ["Si", 0.3332, 0.5003, 0.5319], ["Si", 0.499, 0.8332, 0.5313], ["Si", 0.5002, 0.3338, 0.5313], ["Si", 0.6663, 0.6658, 0.5312], ["Si", 0.8329, 0.9995, 0.5311], ["Si", 0.6665, 0.1674, 0.5314], ["Si", 0.8327, 0.5004, 0.5308], ["Si", 0.9994, 0.8336, 0.5307], ["Si", 0.0004, 0.3333, 0.5312], ["C", 0.1667, 0.5, 0.5178], ["C", 0.3333, 0.8333, 0.5178], ["C", 0.1667, 1.0, 0.5178], ["C", 0.3333, 0.3333, 0.5178], ["C", 0.5, 0.6667, 0.5178], ["C", 0.5, 0.1667, 0.5178], ["C", 0.6667, 0.5, 0.5178], ["C", 0.8333, 0.8333, 0.5178], ["C", 0.6667, 1.0, 0.5178], ["C", 0.8333, 0.3333, 0.5178], ["C", 0.0, 0.6667, 0.5178], ["C", 0.0, 0.1667, 0.5178], ["Si", 0.1667, 0.5, 0.4773], ["Si", 0.3333, 0.8333, 0.4773], ["Si", 0.1667, 1.0, 0.4773], ["Si", 0.3333, 0.3333, 0.4773], ["Si", 0.5, 0.6667, 0.4773], ["Si", 0.5, 0.1667, 0.4773], ["Si", 0.6667, 0.5, 0.4773], ["Si", 0.8333, 0.8333, 0.4773], ["Si", 0.6667, 1.0, 0.4773], ["Si", 0.8333, 0.3333, 0.4773], ["Si", 0.0, 0.6667, 0.4773], ["Si", 0.0, 0.1667, 0.4773], ["C", 0.1667, 0.6667, 0.4639], ["C", 0.3333, 0.0, 0.4639], ["C", 0.1667, 0.1667, 0.4639], ["C", 0.3333, 0.5, 0.4639], ["C", 0.5, 0.8333, 0.4639], ["C", 0.5, 0.3333, 0.4639], ["C", 0.6667, 0.6667, 0.4639], ["C", 0.8333, 0.0, 0.4639], ["C", 0.6667, 0.1667, 0.4639], ["C", 0.8333, 0.5, 0.4639], ["C", 0.0, 0.8333, 0.4639], ["C", 0.0, 0.3333, 0.4639], ["Si", 0.1667, 0.6667, 0.4236], ["Si", 0.3333, 0.0, 0.4236], ["Si", 0.1667, 0.1667, 0.4236], ["Si", 0.3333, 0.5, 0.4236], ["Si", 0.5, 0.8333, 0.4236], ["Si", 0.5, 0.3333, 0.4236], ["Si", 0.6667, 0.6667, 0.4236], ["Si", 0.8333, 0.0, 0.4236], ["Si", 0.6667, 0.1667, 0.4236], ["Si", 0.8333, 0.5, 0.4236], ["Si", 0.0, 0.8333, 0.4236], ["Si", 0.0, 0.3333, 0.4236], ["C", 1.0, 0.5, 0.4103], ["C", 0.1667, 0.8333, 0.4103], ["C", 0.0, 0.0, 0.4103], ["C", 0.1667, 0.3333, 0.4103], ["C", 0.3333, 0.6667, 0.4103], ["C", 0.3333, 0.1667, 0.4103], ["C", 0.5, 0.5, 0.4103], ["C", 0.6667, 0.8333, 0.4103], ["C", 0.5, 1.0, 0.4103], ["C", 0.6667, 0.3333, 0.4103], ["C", 0.8333, 0.6667, 0.4103], ["C", 0.8333, 0.1667, 0.4103], ["Si", 1.0, 0.5, 0.3699], ["Si", 0.1667, 0.8333, 0.3699], ["Si", 0.0, 0.0, 0.3699], ["Si", 0.1667, 0.3333, 0.3699], ["Si", 0.3333, 0.6667, 0.3699], ["Si", 0.3333, 0.1667, 0.3699], ["Si", 0.5, 0.5, 0.3699], ["Si", 0.6667, 0.8333, 0.3699], ["Si", 0.5, 1.0, 0.3699], ["Si", 0.6667, 0.3333, 0.3699], ["Si", 0.8333, 0.6667, 0.3699], ["Si", 0.8333, 0.1667, 0.3699], ["C", 0.1667, 0.6667, 0.3564], ["C", 0.3333, 0.0, 0.3564], ["C", 0.1667, 0.1667, 0.3564], ["C", 0.3333, 0.5, 0.3564], ["C", 0.5, 0.8333, 0.3564], ["C", 0.5, 0.3333, 0.3564], ["C", 0.6667, 0.6667, 0.3564], ["C", 0.8333, 0.0, 0.3564], ["C", 0.6667, 0.1667, 0.3564], ["C", 0.8333, 0.5, 0.3564], ["C", 0.0, 0.8333, 0.3564], ["C", 0.0, 0.3333, 0.3564], ["H", 0.1667, 0.6667, 0.3336], ["H", 0.3333, 0.0, 0.3336], ["H", 0.1667, 0.1667, 0.3336], ["H", 0.3333, 0.5, 0.3336], ["H", 0.5, 0.8333, 0.3336], ["H", 0.5, 0.3333, 0.3336], ["H", 0.6667, 0.6667, 0.3336], ["H", 0.8333, 0.0, 0.3336], ["H", 0.6667, 0.1667, 0.3336], ["H", 0.8333, 0.5, 0.3336], ["H", 0.0, 0.8333, 0.3336], ["H", 0.0, 0.3333, 0.3336], ["Si", 0.0004, 0.4992, 0.9996], ["Si", 0.1632, 0.8314, 0.0008], ["Si", 1.0, 0.0032, 0.9982], ["Si", 0.1668, 0.3351, 0.9992], ["Si", 0.3312, 0.6654, 0.0009], ["Si", 0.3309, 0.162, 0.9995], ["Si", 0.5005, 0.5, 0.001], ["Si", 0.663, 0.8308, 0.9995], ["Si", 0.4951, 0.9951, 0.0002], ["Si", 0.6614, 0.3277, 0.0008], ["Si", 0.8309, 0.6661, 0.9986], ["Si", 0.8324, 0.1672, 0.9987], ["C", 0.1645, 0.665, 0.0138], ["C", 0.3297, 0.9971, 0.0139], ["C", 0.1662, 0.168, 0.0128], ["C", 0.3333, 0.4995, 0.0134], ["C", 0.4979, 0.8299, 0.0137], ["C", 0.4969, 0.3315, 0.0135], ["C", 0.666, 0.6662, 0.0133], ["C", 0.8303, 0.9985, 0.0125], ["C", 0.6641, 0.1633, 0.0135], ["C", 0.8318, 0.4985, 0.012], ["C", 0.9965, 0.8333, 0.0128], ["C", 1.0, 0.3334, 0.013], ["Si", 0.1662, 0.6662, 0.0538], ["Si", 0.3328, 0.9997, 0.0538], ["Si", 0.1664, 0.167, 0.0532], ["Si", 0.3332, 0.4996, 0.0537], ["Si", 0.4998, 0.8328, 0.0538], ["Si", 0.499, 0.3329, 0.0537], ["Si", 0.6668, 0.6669, 0.0536], ["Si", 0.8328, 0.9996, 0.0531], ["Si", 0.6665, 0.1658, 0.0536], ["Si", 0.8335, 0.4999, 0.0532], ["Si", 0.9991, 0.8336, 0.0532], ["Si", 0.0, 0.3332, 0.0534], ["C", 0.1667, 0.5, 0.067], ["C", 0.3333, 0.8333, 0.067], ["C", 0.1667, 1.0, 0.067], ["C", 0.3333, 0.3333, 0.067], ["C", 0.5, 0.6667, 0.067], ["C", 0.5, 0.1667, 0.067], ["C", 0.6667, 0.5, 0.067], ["C", 0.8333, 0.8333, 0.067], ["C", 0.6667, 1.0, 0.067], ["C", 0.8333, 0.3333, 0.067], ["C", 0.0, 0.6667, 0.067], ["C", 0.0, 0.1667, 0.067], ["Si", 0.1667, 0.5, 0.1075], ["Si", 0.3333, 0.8333, 0.1075], ["Si", 0.1667, 1.0, 0.1075], ["Si", 0.3333, 0.3333, 0.1075], ["Si", 0.5, 0.6667, 0.1075], ["Si", 0.5, 0.1667, 0.1075], ["Si", 0.6667, 0.5, 0.1075], ["Si", 0.8333, 0.8333, 0.1075], ["Si", 0.6667, 1.0, 0.1075], ["Si", 0.8333, 0.3333, 0.1075], ["Si", 0.0, 0.6667, 0.1075], ["Si", 0.0, 0.1667, 0.1075], ["C", 0.1667, 0.6667, 0.1209], ["C", 0.3333, 0.0, 0.1209], ["C", 0.1667, 0.1667, 0.1209], ["C", 0.3333, 0.5, 0.1209], ["C", 0.5, 0.8333, 0.1209], ["C", 0.5, 0.3333, 0.1209], ["C", 0.6667, 0.6667, 0.1209], ["C", 0.8333, 0.0, 0.1209], ["C", 0.6667, 0.1667, 0.1209], ["C", 0.8333, 0.5, 0.1209], ["C", 0.0, 0.8333, 0.1209], ["C", 0.0, 0.3333, 0.1209], ["Si", 0.1667, 0.6667, 0.1612], ["Si", 0.3333, 0.0, 0.1612], ["Si", 0.1667, 0.1667, 0.1612], ["Si", 0.3333, 0.5, 0.1612], ["Si", 0.5, 0.8333, 0.1612], ["Si", 0.5, 0.3333, 0.1612], ["Si", 0.6667, 0.6667, 0.1612], ["Si", 0.8333, 0.0, 0.1612], ["Si", 0.6667, 0.1667, 0.1612], ["Si", 0.8333, 0.5, 0.1612], ["Si", 0.0, 0.8333, 0.1612], ["Si", 0.0, 0.3333, 0.1612], ["C", 1.0, 0.5, 0.1745], ["C", 0.1667, 0.8333, 0.1745], ["C", 0.0, 0.0, 0.1745], ["C", 0.1667, 0.3333, 0.1745], ["C", 0.3333, 0.6667, 0.1745], ["C", 0.3333, 0.1667, 0.1745], ["C", 0.5, 0.5, 0.1745], ["C", 0.6667, 0.8333, 0.1745], ["C", 0.5, 1.0, 0.1745], ["C", 0.6667, 0.3333, 0.1745], ["C", 0.8333, 0.6667, 0.1745], ["C", 0.8333, 0.1667, 0.1745], ["Si", 1.0, 0.5, 0.2149], ["Si", 0.1667, 0.8333, 0.2149], ["Si", 0.0, 0.0, 0.2149], ["Si", 0.1667, 0.3333, 0.2149], ["Si", 0.3333, 0.6667, 0.2149], ["Si", 0.3333, 0.1667, 0.2149], ["Si", 0.5, 0.5, 0.2149], ["Si", 0.6667, 0.8333, 0.2149], ["Si", 0.5, 1.0, 0.2149], ["Si", 0.6667, 0.3333, 0.2149], ["Si", 0.8333, 0.6667, 0.2149], ["Si", 0.8333, 0.1667, 0.2149], ["C", 0.1667, 0.6667, 0.2284], ["C", 0.3333, 0.0, 0.2284], ["C", 0.1667, 0.1667, 0.2284], ["C", 0.3333, 0.5, 0.2284], ["C", 0.5, 0.8333, 0.2284], ["C", 0.5, 0.3333, 0.2284], ["C", 0.6667, 0.6667, 0.2284], ["C", 0.8333, 0.0, 0.2284], ["C", 0.6667, 0.1667, 0.2284], ["C", 0.8333, 0.5, 0.2284], ["C", 0.0, 0.8333, 0.2284], ["C", 0.0, 0.3333, 0.2284], ["H", 0.1667, 0.6667, 0.2512], ["H", 0.3333, 0.0, 0.2512], ["H", 0.1667, 0.1667, 0.2512], ["H", 0.3333, 0.5, 0.2512], ["H", 0.5, 0.8333, 0.2512], ["H", 0.5, 0.3333, 0.2512], ["H", 0.6667, 0.6667, 0.2512], ["H", 0.8333, 0.0, 0.2512], ["H", 0.6667, 0.1667, 0.2512], ["H", 0.8333, 0.5, 0.2512], ["H", 0.0, 0.8333, 0.2512], ["H", 0.0, 0.3333, 0.2512], ["O", 0.1513, 0.844, 0.6185], ["In", 0.4379, 0.6187, 0.6446], ["Ti", 0.169, 0.5141, 0.9431], ["N", 0.8813, 0.3948, 0.6703], ["O", 0.0182, 0.5054, 0.9635], ["Ti", 0.6546, 0.3658, 0.8231], ["In", 0.1868, 0.1703, 0.6448], ["O", 0.4002, 0.536, 0.9186], ["N", 0.2531, 0.683, 0.912], ["N", 0.0061, 0.0153, 0.962], ["In", 0.1377, 0.0152, 0.8806], ["In", 0.3531, 0.0776, 0.6942], ["Ti", 0.0043, 0.8342, 0.6491], ["O", 0.4787, 0.3131, 0.9098], ["N", 0.9482, 0.6471, 0.7383], ["In", 0.5358, 0.3683, 0.6541], ["In", 0.6856, 0.1825, 0.6455], ["O", 0.6467, 0.8118, 0.6187], ["In", 0.6554, 0.1411, 0.9417], ["O", 0.7991, 0.8407, 0.7231], ["In", 0.3504, 0.7149, 0.8135], ["N", 0.7502, 0.919, 0.8417], ["N", 0.1402, 0.8742, 0.8468], ["N", 0.3045, 0.6674, 0.6222], ["O", 0.6632, 0.2925, 0.8589], ["O", 0.9913, 0.5044, 0.6179], ["O", 0.0632, 0.1937, 0.6832], ["O", 0.2231, 0.9512, 0.7816], ["N", 0.4647, 0.9404, 0.8043], ["O", 0.9984, 0.6834, 0.6659], ["In", 0.9815, 0.0313, 0.8174], ["O", 0.152, 0.8216, 0.9661], ["O", 0.5701, 0.7731, 0.6747], ["O", 0.739, 0.2522, 0.8101], ["N", 0.5705, 0.9639, 0.7295], ["O", 0.3697, 0.1334, 0.8635], ["O", 0.6453, 0.8087, 0.964], ["In", 0.9883, 0.717, 0.8196], ["O", 0.0748, 0.3915, 0.9053], ["In", 0.9612, 0.416, 0.8135], ["In", 0.881, 0.3501, 0.8806], ["N", 0.3508, 0.2768, 0.6804], ["N", 0.4886, 0.9836, 0.9645], ["O", 0.5053, 0.5037, 0.9649], ["In", 0.7958, 0.9676, 0.6442], ["O", 0.5203, 0.6419, 0.7199], ["Ti", 0.9346, 0.0398, 0.7102], ["O", 0.6797, 0.605, 0.9111], ["O", 0.9064, 0.9034, 0.8956], ["O", 0.1512, 0.8762, 0.9102], ["In", 0.6731, 0.7131, 0.8168], ["In", 0.9863, 0.1671, 0.9372], ["O", 0.3984, 0.1129, 0.7369], ["In", 0.3951, 0.5671, 0.7558], ["Ti", 0.5864, 0.6634, 0.9383], ["In", 0.943, 0.8271, 0.7541], ["O", 0.7352, 0.324, 0.9117], ["O", 0.5674, 0.1984, 0.6796], ["In", 0.8427, 0.5154, 0.7043], ["N", 0.1638, 0.2184, 0.7929], ["In", 0.7458, 0.4829, 0.9382], ["O", 0.8766, 0.8728, 0.6722], ["N", 0.0593, 0.0545, 0.7383], ["In", 0.2619, 0.1499, 0.7621], ["Ti", 0.8588, 0.5156, 0.642], ["O", 0.9667, 0.5531, 0.8584], ["In", 0.4067, 0.9409, 0.7601], ["In", 0.3346, 0.3732, 0.8197], ["Ti", 0.7655, 0.9341, 0.8837], ["Ti", 0.385, 0.6625, 0.8905], ["In", 0.5246, 0.4816, 0.8808], ["N", 0.1738, 0.3538, 0.9614], ["O", 0.5014, 0.4962, 0.6212], ["O", 0.1045, 0.1466, 0.8524], ["Ti", 0.521, 0.1946, 0.8879], ["N", 0.8174, 0.6676, 0.9614], ["O", 0.5835, 0.7907, 0.9011], ["O", 0.1713, 0.9792, 0.6658], ["N", 0.8366, 0.1787, 0.9627], ["Ti", 0.2421, 0.3421, 0.6984], ["O", 0.3313, 0.1551, 0.9649], ["In", 0.7097, 0.17, 0.7113], ["N", 0.3266, 0.452, 0.863], ["O", 0.0312, 0.392, 0.7714], ["Ti", 0.0135, 0.214, 0.7642], ["O", 0.8201, 0.5124, 0.8056], ["O", 0.8323, 0.1557, 0.6193], ["O", 0.129, 0.6352, 0.8024], ["O", 0.2672, 0.5009, 0.6781], ["O", 0.2588, 0.3592, 0.7383], ["O", 0.3455, 0.7296, 0.857], ["O", 0.8549, 0.6784, 0.62], ["O", 0.7537, 0.0756, 0.6753], ["Ti", 0.1393, 0.3103, 0.875], ["Ti", 0.68, 0.7083, 0.6951], ["In", 0.3165, 0.846, 0.6428], ["O", 0.4633, 0.266, 0.8089], ["In", 0.9921, 0.8422, 0.9411], ["N", 0.6954, 0.5549, 0.6789], ["O", 0.3533, 0.1763, 0.6202], ["O", 0.8997, 0.1734, 0.7294], ["O", 0.361, 0.8757, 0.6855], ["N", 0.6831, 0.3579, 0.6229], ["In", 0.3282, 0.3111, 0.9405], ["In", 0.1502, 0.7262, 0.8767], ["In", 0.3228, 0.8759, 0.9373], ["O", 0.0024, 0.318, 0.8479], ["O", 0.8268, 0.1163, 0.8959], ["O", 0.6471, 0.3151, 0.9661], ["N", 0.1617, 0.3274, 0.6234], ["O", 0.4961, 0.0376, 0.9058], ["N", 0.8852, 0.8191, 0.7979], ["N", 0.4505, 0.5919, 0.7997], ["In", 0.0996, 0.6075, 0.7556], ["O", 0.6262, 0.5229, 0.8409], ["N", 0.317, 0.7115, 0.744], ["Ti", 0.4583, 0.8023, 0.7099], ["O", 0.5057, 0.008, 0.6209], ["In", 0.6838, 0.0406, 0.8155], ["In", 0.3305, 0.0213, 0.8228], ["In", 0.0685, 0.405, 0.6514], ["O", 0.9905, 0.9891, 0.6205], ["O", 0.1625, 0.1996, 0.9065], ["O", 0.8661, 0.0971, 0.7876], ["O", 0.3177, 0.6552, 0.9657]]}, "definitions": "The barrier for holes is the channel's valence edge less the insulator's, and that for electrons is the insulator's conduction edge less the channel's. By our own rule, the glass's valence edge passes over one filled level for every 20 anions, which in oxides usually puts it 0.2 to 0.7 eV under the highest, and with nitrogen can put it further. Its conduction edge passes over up to as many empty levels that are spread over fewer than ten atoms.", "notes_on_the_results": {"known_limit": "Against 12 measured cases on GaN and SiC, ten of this method's conduction edges were within about 0.8 eV, as often high as low. MgO's was about 3 eV too low, and that of an oxide of Al and Ti 1.5 eV too high. So a change in the barrier for electrons between insulators was no better than predicting none. "}, "run_times": ["r²SCAN and HSE06 on the channel's crystal (8 atoms): 8 s on 16 vCPUs (Intel Xeon).", "melt, quench and vibrations of the glass with PET-MAD, 6 runs (112 atoms): 2,014 to 2,406 s each on 4 vCPUs (AMD EPYC).", "r²SCAN relaxation of the glass in the DFT code, 6 runs (112 atoms): 240 to 973 s each on 16 vCPUs (AMD EPYC, Intel Xeon).", "levels of the glass in the DFT code, once with HSE06 and twice with dielectric-dependent PBE0, 6 runs (112 atoms): 362 to 804 s each on 16 vCPUs (AMD EPYC, Intel Xeon).", "melt and quench of the insulator on the channel with PET-MAD, 10 runs (293 atoms): 785 to 4,073 s each on 16 vCPUs (AMD EPYC, Intel Xeon).", "r²SCAN relaxation of the stack in the DFT code, 10 runs (389 atoms): 314 to 1,133 s each on 16 vCPUs (AMD EPYC, Intel Xeon)."]}